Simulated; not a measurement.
{"formula": "RhMoO4", "space_group": "I4_1md", "property": "orbital make-up of the electronic states", "method": {"name": "r²SCAN+U (U = 2.7 eV on Mo), with Löwdin's projections of the states", "program": "our DFT code", "known_error": "In our tests on eleven compounds of Cr to Ni, VASP's U, which acts on other orbitals than our DFT code's, gave the d states 1 to 9 points more of the valence edge, in one made the lowest empty state another band's, and moved the d states' centre up by up to 0.4 eV and the anion's p down by up to 0.6 in the five where those were compared, while another choice of orbitals often changes a share by 10 to 60% of itself."}, "notes": ["Our DFT code projects the states on free atoms' orbitals, made orthogonal by Löwdin's method, and our own script averages over energy, so counts and shares are approximate.", "A shell's centre is the mean energy of the middle 80% of its filled states, over all its element's atoms, and its marks are the means around their 10% and 90% points. Its count includes its share of the bonds, so a formally empty shell has one too.", "What a shell has below the lowest energy that is counted, as in the 2s bands of N, O and F, is left out, so its count can be short.", "Energies are from the valence-band top, and states are counted down to −12 eV. A shell may have gaps between its marks, so its centre is a mean and needn't be a level. Weight in a distant band can pull a mark far out, and the centre too.", "The U lowers the filled states of the shell that it acts on and raises the empty ones, so these figures depend on its size.", "The shares of the highest filled and the lowest empty state are means over any states that are degenerate with them. Those within 0.3 eV can differ, since a flatter band nearby can outweigh that state.", "The rest of the states lies in shells that aren't named, such as most elements' outer s, or in no orbital, as between the atoms. Most metals' empty p shells aren't projected on, so their neighbours' counts and shares take in part of that weight.", "The remaining notes are on the crystal's structure and ground state.", "The gap in r²SCAN+U may be too narrow, but a U on Mo or W can also open a gap in a crystal that is really a metal.", "r²SCAN+U can choose the wrong magnetic order, or give one to a crystal that really has none.", "A U can give moments to a compound with one d electron that really has none, as it does the metal SrVO₃, and VO₂, whose ions really pair."], "caution": "The crystal's structure or ground state is in some doubt; see the notes after the results.", "structure": {"cell": {"a": 6.477, "c": 6.234}, "sites": [["Rh", "4a", 0, 0, 0], ["Mo", "4a", 0, 0, 0.4927], ["O", "8b", 0, 0.1921, 0.2537], ["O", "8b", 0, 0.1999, 0.7506]], "relaxed_in": "r²SCAN+U (U = 2.7 eV on Mo)", "starting_structure": "a calculated one from the Alexandria database"}, "values": {"filled_shells": {"Rh 4d": {"electrons_per_atom": 7.2, "centre_eV": -2.87, "lower_mark_eV": -6.9, "upper_mark_eV": -0.6}, "Mo 4d": {"electrons_per_atom": 3.6, "centre_eV": -4.69, "lower_mark_eV": -7.5, "upper_mark_eV": -1.0}, "O 2p": {"electrons_per_atom": 4.8, "centre_eV": -4.74, "lower_mark_eV": -7.1, "upper_mark_eV": -2.0}}, "shares_within_0.3_eV_of_the_valence_band_top_percent": {"Rh 4d": 55, "O 2p": 39, "Mo 4d": 5, "the rest": 1}, "shares_within_0.3_eV_of_the_conduction_band_bottom_percent": {"Mo 4d": 57, "O 2p": 29, "Rh 4d": 11, "the rest": 3}, "shares_of_the_highest_filled_state_percent": {"Rh 4d": 57, "O 2p": 42, "Mo 4d": 1, "the rest": 1}, "shares_of_the_lowest_empty_state_percent": {"Mo 4d": 61, "O 2p": 26, "Rh 4d": 10, "the rest": 3}}, "ground_state": {"method": "r²SCAN+U", "program": "our DFT code", "energy_above_hull_meV_per_atom": 0, "magnetic_order": "antiferromagnetic"}, "notes_on_the_results": {"notes": ["The remaining notes are on the crystal's structure and ground state.", "The electrons with a U may settle in several states, and this is the lowest that a search found in this cell."]}, "run_times": {"this_property": ["Our DFT code, r²SCAN+U single point with density of states (24 atoms, 144 k-points, 847-point k-mesh for the density of states, spin-polarised): 9.0 min on 16 vCPUs (Intel Xeon)."]}}